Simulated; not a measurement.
{"formula": "ScHf3C4", "space_group": "P2/c", "property": "plasma frequency and Fermi velocity", "method": {"name": "r²SCAN", "program": "The DFT code and BoltzTraP2 26.3.1", "known_error": "In our tests on 28 metals, its plasma frequencies missed the measured ones by 13% in the median and were mostly too high, most of all in the magnets Fe and FeSn, at 1.7 and 2.6 times the measured."}, "notes": ["BoltzTraP2 interpolated the bands from 776 irreducible k-points. The sums over the Fermi surface are at 300 K, without spin–orbit coupling. The plasma frequency is Drude's, unscreened. All electrons are taken to have one mean free path λ, which isn't calculated. Correlations that make electrons heavier are left out."], "structure": {"cell": {"a": 5.69, "b": 6.569, "c": 5.69, "beta": 109.51}, "sites": [["Sc", "2e", 0, 0.1241, 0.25], ["Hf", "2e", 0, 0.6261, 0.25], ["Hf", "2f", 0.5, 0.3738, 0.25], ["Hf", "2f", 0.5, 0.8762, 0.25], ["C", "4g", 0.2511, 0.3776, 0.5029], ["C", "4g", 0.2558, 0.1282, 0.9989]], "relaxed_in": "r²SCAN", "starting_structure": "a calculated one from the Alexandria database"}, "values": {"plasma_frequency_eV": 4.9, "rms_fermi_velocity_1e5_m_per_s": 6.46, "resistivity_times_mean_free_path_1e-16_ohm_m2": 13.7, "lowest_plasma_frequency_eV": 4.84, "highest_plasma_frequency_eV": 5.0, "resistivity_times_mean_free_path_along_best_axis_1e-16_ohm_m2": 13.4, "resistivity_times_mean_free_path_along_worst_axis_1e-16_ohm_m2": 14.2}, "ground_state": {"method": "r²SCAN", "program": "dft", "energy_above_hull_meV_per_atom": 43, "magnetic_order": "none"}, "notes_on_the_results": {"notes": ["The plasma frequency is 5.00 eV at 14° from [101], 4.86 along b and 4.84 at 14° from [10−1], with a root mean square of 4.90. On their own k-mesh, these sums have 0.28 states per eV and atom at the Fermi level.", "The resistivity times λ is 13.4 × 10⁻¹⁶ Ω m² at 5° from the normal to the ab plane, 13.6 at 5° from a and 14.2 along b, with a harmonic mean of 13.7."]}, "run_times": {"this_property": ["r²SCAN single point with band energies, 5 runs (16 atoms, 210 k-points): from 16 s (bands at 120 k-points) to 35 s (bands at 776 k-points) on 16 vCPUs (AMD EPYC), summing to 2.1 min.", "BoltzTraP2, band interpolation and Boltzmann transport, 3 runs (16 atoms, 8 bands): from 6 s (294 irreducible k-points) to 7 s (776 irreducible k-points) on 4 vCPUs (AMD EPYC), summing to 20 s.", "Together these used 35 vCPU-minutes."]}}